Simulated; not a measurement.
{"formula": "AgCrHfS4", "space_group": "P2/m", "property": "band gap and magnetic moments under pressure", "method": {"name": "r²SCAN, from cells of slightly less and more volume with the shape and atoms relaxed, at 0 K", "program": "dft", "known_error": "In our tests of r²SCAN on nine mostly stiff crystals without moments, the gap's dE/d ln V was on average 1.0 eV from the measured one and its dE/dP 7 meV per GPa, though a soft crystal's error per GPa can be many times that, and those tests say nothing of a magnet's slopes."}, "notes": ["The slopes leave out spin–orbit coupling, which can change them.", "The remaining notes are on the crystal's structure and ground state.", "r²SCAN can choose the wrong magnetic order, or give one to a crystal that really has none."], "caution": "Some of these results are doubtful; see the notes after them.", "values": {"gap_slope_with_pressure_meV_per_GPa": null, "gap_slope_with_log_volume_eV": null, "least_direct_gap_slope_with_log_volume_eV": 3.72, "log_moment_slope_with_log_volume": 0.18, "hydrostatic_bulk_modulus_GPa": 56.4}, "structure": {"cell": {"a": 6.148, "b": 3.594, "c": 6.464, "beta": 90.88}, "sites": [["Ag", "1a", 0, 0, 0], ["Cr", "1c", 0, 0, 0.5], ["Hf", "1h", 0.5, 0.5, 0.5], ["S", "2m", 0.3226, 0, 0.2795], ["S", "2n", 0.1581, 0.5, 0.7131]], "relaxed_in": "r²SCAN", "starting_structure": "a calculated one from the Materials Project"}, "ground_state": {"method": "r²SCAN", "program": "dft", "energy_above_hull_meV_per_atom": 24, "band_gap_eV": 1.15, "band_gap_with_spin_orbit_eV": 1.14, "magnetic_order": "antiferromagnetic"}, "notes_on_the_results": {"notes": ["With 2% less and more volume (steps of 0.02 in ln V), and the shape and atoms relaxed, in the same magnetic order, the pressure changes by +1.19 and −1.07 GPa, which is a bulk modulus of 56.4 GPa. Each 1% of volume changes a by 0.22%, b by 0.20% and c by 0.58%, and the angles too.", "The r²SCAN gap changes by −75 meV when squeezed and by +65 meV when stretched. Those make no single slope, as the bottom of the conduction bands moves to another k-point when stretched. The squeezed side alone gives a dE/d ln V of 3.73 eV and the stretched side 3.24, and neither counts as a result.", "The least direct gap changes by −75 meV when squeezed and by +74 meV when stretched, so its dE/d ln V is 3.72 eV and its dE/dP is −65.9 meV per GPa.", "The integral of the spin density's size, which is 0.50 μB per atom, changes by −0.37% when squeezed and by +0.36% when stretched, so d ln m/d ln V is 0.18.", "The remaining notes are on the crystal's structure and ground state.", "Another structure of this formula, one from the Materials Project in space group Imma, lies 20 meV per atom below the crystal.", "Without a U, the gap in r²SCAN of a compound with moments on an open d shell can be several times too narrow."]}, "run_times": {"this_property": ["r²SCAN relaxation in a fixed cell, 7 runs (14 atoms, 126 k-points, spin-polarised): from 22 s (1 step) to 61 s (4 steps) on 16 vCPUs (Intel Xeon), summing to 5.0 min.", "r²SCAN single point with band energies, 3 runs (14 atoms, 126 k-points, spin-polarised): from 28 s to 70 s (both of those: bands at 43 k-points) on 16 vCPUs (Intel Xeon), summing to 2.2 min.", "Together these used 1.9 vCPU-hours."]}}